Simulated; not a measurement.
{"formula": "CaBr2·6H2O", "space_group": "P321", "property": "point defect", "of": {"defect": "Br on O's site", "site": ["O", "3e", 0.3015, 0, 0]}, "method": {"name": "r²SCAN+rVV10 supercell at one k-point, searched from several starting structures in PBEsol, corrected for its size, and set against HSE06's band edges", "program": "VASP 6.6.1, with our DFT code for the band edges and the permittivity, and pydefect 0.10.1 for the correction"}, "notes": ["Charges from +1 to −1 were calculated, in a supercell of 126 atoms whose images lie 11.2 Å apart. There, at one mean-value k-point, away from Γ, VASP relaxed 13 defect structures with PBEsol, and then, with r²SCAN+rVV10, the best at each charge that the defect held. A relaxation stops, often at its first step in the second functional, once it is predicted to gain under 4 meV more in the first or 8 meV in the second, and that gain is counted. One that runs out of steps may have up to 50 meV left. The size correction (after Kumagai and Oba) uses a static permittivity of 5.4 to 9.3 by axis. Of two sites it is on the one that is lowest at a charge of +1, by 0.29 eV in PBEsol. Its other charges were started only there, and on another site its levels may differ.", "Only the nearest neighbours are listed, so longer bonds may be left out.", "The remaining notes are on the crystal's structure and ground state.", "The gap in r²SCAN+rVV10 is typically 20 to 30% too narrow, by our tests."], "caution": "Some of these results are doubtful; see the notes after them.", "values": {"stable_charges": null, "transition_levels": null, "formation_energy_with_fermi_level_at_valence_band_top_eV": null, "formation_energy_with_fermi_level_in_mid_gap_eV": null}, "structure": {"cell": {"a": 8.053, "c": 3.903}, "sites": [["Ca", "1a", 0, 0, 0], ["O", "3e", 0.3015, 0, 0], ["O", "3f", 0.7952, 0, 0.5], ["H", "6g", 0.0968, 0.4229, 0.0984], ["H", "6g", 0.1097, 0.7759, 0.5286], ["Br", "2d", "1/3", "2/3", 0.4447]], "relaxed_in": "r²SCAN+rVV10", "starting_structure": "a measured one from the Crystallography Open Database"}, "ground_state": {"method": "r²SCAN+rVV10", "program": "our DFT code", "energy_above_hull_meV_per_atom": 0, "magnetic_order": "none"}, "notes_on_the_results": {"notes": ["The band edges are HSE06's, by our DFT code, 5.4 eV apart. Aligned by the mean electrostatic potential, HSE06's valence-band top lies 0.44 eV below r²SCAN+rVV10's, and its conduction-band bottom 0.38 eV above r²SCAN+rVV10's, whose gap is 4.54 eV with the supercell's settings. Unless it is said below, a deep level stays put while those edges move, so its depth changes by that edge's shift.", "The defect's levels aren't settled, since at a charge of −1 the whole cell rearranged. Started from the same rearrangement, the perfect supercell gains nothing that matters in PBEsol, so the rearrangement is the defect's own, and reaches too far for this cell.", "The study goes on without counting those runs of the defect, so none of the numbers below is settled. The perfect crystal itself may gain by the distortion that one of the defect's states sets off. As the Fermi level rises through the gap, the defect's charge goes from +1 to −1. (+1/−1) lies 2.51 eV above the valence-band top and 2.86 eV below the conduction-band bottom. It takes more than one electron at once (negative U), and there the charge 0 lies 0.87 eV higher.", "At a charge of +1, it has 2 H at 1.80 Å, where O had 2 H at 0.97 Å, and lies 0.4 Å off the site, and 2 H atoms have moved 1.0 to 1.1 Å away from the defect's site. At a charge of −1, it has 1 H at 1.48 Å, where O had 2 H at 0.97 Å (of which 1 H is now 4.04 Å away), and lies 0.7 Å off the site, and one H atom has moved 3.8 Å away from the defect's site.", "Formation energy, not settled: 3.71 eV with the Fermi level in mid-gap (1.38 eV at the valence-band top and 1.03 eV at the conduction-band bottom), under the conditions of growth that favour the defect most, with chemical potentials, counted from the elements at 0 K, of −1.08 eV for Br and −1.81 eV for O, in equilibrium with Br₂ gas at 1000 K and 1 bar, H₂ gas at 1000 K and 1 bar and solid Ca(OH)Br from OQMD. Under the conditions that favour it least, it costs 0.19 eV more.", "At a charge of +1 and −1 at least one starting structure didn't settle, or rearranged the whole cell, and is left out.", "The remaining notes are on the crystal's structure and ground state.", "Its volume ends 5% smaller than in the measured structure from which it began. The calculation leaves out thermal and zero-point expansion."], "on_the_method": {"known_error": "This sort of defect wasn't checked systematically, but donors' levels deeper than 0.1 eV were 0.4 eV from measured ones on average, and anion vacancies' 0.6 eV; formation energies were 0.5 eV off for Schottky and Frenkel pairs, nearly all in halides, and a like calculation of neutral oxygen vacancies was 0.8 eV off."}}, "run_times": {"this_property": ["Our DFT code, r²SCAN single point, 2 runs (21 atoms): 8 s (45 k-points) and 10 s (250 k-points) on 4 vCPUs (AMD EPYC).", "Our DFT code, r²SCAN single point with band energies (21 atoms, 45 k-points, bands at 71 k-points): 7 s on 16 vCPUs (AMD EPYC).", "Our DFT code, r²SCAN single point with band energies (21 atoms, 45 k-points, bands at 4 k-points): 9 s on 4 vCPUs (AMD EPYC).", "Our DFT code, HSE06 single point (21 atoms, 36 k-points): 20 s on 16 vCPUs (Intel Xeon).", "Our DFT code, r²SCAN single point with band energies (21 atoms, 128 k-points, bands at 4 k-points): 12 s on 4 vCPUs (AMD EPYC).", "Our DFT code, r²SCAN DFPT Γ-point phonons, permittivity and Born charges with their ground state (21 atoms, 45 k-points, further k-points of its own for the field's response): 29 s on 16 vCPUs (AMD EPYC).", "pydefect, finite-size charge corrections, 17 runs: 2 to 5 s each on 4 vCPUs, summing to 53 s.", "Its runs, timed or not, include those on the perfect crystal, and any on an element, but not those behind its hull of competing phases."]}}